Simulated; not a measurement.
{"formula": "SrY2TiN4", "space_group": "Cmcm", "property": "refractive index and optical absorption", "method": {"name": "r²SCAN by independent particles, moved to HSE06's gap, without excitons, local fields, phonons or spin–orbit coupling", "program": "dft", "known_error": "In our tests on 54 crystals with direct gaps over 1.2 eV, it missed the refractive index measured below the gap by 3% on average, while Abbe numbers were about a quarter too high, and absorption near the edge was often only half the measured."}, "notes": ["The onsets share the error of HSE06's gap. In our tests on 150 semiconductors to which it gave 1 to 4 eV, HSE06 missed the measured gap by 0.3 eV on average, and was up to about 1 eV too narrow in ionic ones.", "Coordinates of k are in the reciprocal axes of the conventional cell.", "The remaining notes are on the crystal's structure and ground state.", "The gap in r²SCAN is typically 20 to 30% too narrow, by our tests."], "structure": {"cell": {"a": 3.462, "b": 11.939, "c": 11.866}, "sites": [["Sr", "4c", 0, 0.1016, 0.25], ["Y", "8f", 0, 0.3708, 0.0381], ["Ti", "4c", 0, 0.8324, 0.25], ["N", "4a", 0, 0, 0], ["N", "4c", 0, 0.4155, 0.25], ["N", "8f", 0, 0.2576, 0.6214]], "relaxed_in": "r²SCAN", "starting_structure": "a calculated one from the Alexandria database"}, "values": {"refractive_index_at_long_wavelengths": 2.53, "electronic_permittivity": 6.4, "refractive_index_at_589_nm": 2.72, "refractive_index_at_589_nm_by_polarisation": {"along a": 2.7, "along b": 2.7, "along c": 2.77}, "birefringence_at_long_wavelengths": 0.062, "birefringence_at_589_nm": 0.067, "abbe_number": null, "onset_of_direct_absorption_at_1_per_μm_eV": 2.78, "onset_above_band_gap_eV": 0.47, "onset_of_direct_absorption_at_10_per_μm_eV": 3.16, "direct_absorption_at_589_nm_per_μm": 0, "efficiency_of_an_ideal_solar_cell_0.5_μm_thick_by_direct_absorption_percent": 6.0}, "ground_state": {"method": "r²SCAN", "program": "dft", "energy_above_hull_meV_per_atom": 83, "magnetic_order": "none"}, "notes_on_the_results": {"notes": ["Every transition is moved up by 0.67 eV, which makes the least direct gap 2.72 eV, as in HSE06. The band gap in HSE06 is 2.31 eV, and without phonons nothing is absorbed between the two.", "The transition across r²SCAN's least direct gap, at the zone-boundary point k = (0, 1, 0), is allowed: its Kane energy 2|p|²/m is 1.07 eV, as a mean over polarisations (3.2 along a, 0.00 along b and 0.00 along c).", "Some polarisation reaches 1 per μm at 2.73 eV, and at 2.91 eV all of them do, a spread of 0.17 eV. By axis, it is first reached at 2.73 eV along a, 2.91 eV along b and 2.84 eV along c.", "Up to 10 eV, the mean ε₂, smoothed by 0.1 eV, has peaks of 6.5 at 4.1 eV, 7.0 at 6.9 eV and 6.1 at 7.9 eV.", "The mean index rises by 0.2006 from 656 to 486 nm, for an Abbe number of 8.6, which doesn't count, since the crystal absorbs at or near those wavelengths.", "Sunlight (AM1.5G) offers 8.8 mA/cm² above the band gap of 2.31 eV, of which a film 500 nm thick on a mirror, with no reflection at its front, absorbs 3.3 by direct transitions. With only the radiative loss of a perfect absorber with that gap, a film's efficiency would be 6.0%. With so indirect a gap a real film also absorbs with a phonon's help, as silicon does, and could be far more efficient."]}, "run_times": {"this_property": ["HSE06 single point with band energies (16 atoms, 40 k-points, bands at 5 k-points): 20 s on 16 vCPUs (AMD EPYC).", "r²SCAN single point with independent-particle optics (16 atoms, 80 k-points, 40-point k-mesh for the optics, 156 bands, k·p interpolation between the k-points): 1.7 min on 4 vCPUs (AMD EPYC).", "r²SCAN single point with independent-particle optics (16 atoms, 80 k-points, 1 k-point for the optics, 64 empty bands): 27 s on 4 vCPUs (AMD EPYC).", "Together these used 14 vCPU-minutes."]}}